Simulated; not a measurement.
{"formula": "La3SbS6", "space_group": "Cmc2_1", "property": "point defect", "of": {"defect": "Sn on Sb's site"}, "method": {"name": "HSE06 supercell at one k-point, with the atoms held where r²SCAN+rVV10 left them after a search in PBEsol, and corrected for its size", "program": "VASP 6.6.1, with our DFT code for the band gap and the permittivities, and pydefect 0.10.1 for the correction", "known_error": "Twenty donors' levels were 0.13 eV from measured ones on average, but the eight deeper than 0.1 eV were 0.3 off and the worst 1.2; it binds localised holes less deeply than our study in r²SCAN, by up to 2 eV in the widest gaps."}, "notes": ["Charges from +1 to −1 were calculated, in a supercell of 60 atoms whose images lie 11.3 Å apart. There, at one mean-value k-point, away from Γ, VASP relaxed nine defect structures with PBEsol, and then, with r²SCAN+rVV10, the best at each charge that the defect held. A relaxation stops, often at its first step in the second functional, once it is predicted to gain under 4 meV more in the first or 8 meV in the second, and that gain is counted. One that runs out of steps may have up to 50 meV left. The size correction (after Kumagai and Oba) uses a static permittivity of 14 to 35 by axis.", "Only the nearest neighbours are listed, so longer bonds may be left out.", "The remaining notes are on the crystal's structure and ground state.", "The gap in r²SCAN+rVV10 is typically 20 to 30% too narrow, by our tests."], "caution": "Some of these results are doubtful; see the notes after them.", "structure": {"cell": {"a": 11.065, "b": 13.846, "c": 7.078}, "sites": [["La", "4a", 0, 0.0998, 0], ["La", "8b", 0.186, 0.3979, 0.0814], ["Sb", "4a", 0, 0.326, 0.6091], ["S", "4a", 0, 0.2699, 0.2306], ["S", "4a", 0, 0.4849, 0.8358], ["S", "8b", 0.162, 0.2412, 0.7846], ["S", "8b", 0.1638, 0.024, 0.2892]], "relaxed_in": "r²SCAN+rVV10", "starting_structure": "a calculated one from the Alexandria database"}, "values": {"host_band_gap_eV": 1.99, "stable_charges": [1, -1], "transition_levels": [{"charges": "+1/-1", "above_valence_band_eV": 0.98, "below_conduction_band_eV": 1.01}]}, "ground_state": {"method": "r²SCAN+rVV10", "program": "our DFT code", "energy_above_hull_meV_per_atom": 49, "magnetic_order": "none"}, "notes_on_the_results": {"notes": ["VASP then ran HSE06 on four of the defect's structures and on the perfect cell, with the atoms held. Those are the states that were stable in r²SCAN or might become so, and the hybrid hasn't tested any other charge. The valence-band top is the perfect cell's highest level, moved by r²SCAN's step from its k-point to the true top, and the gap of 2.0 eV is HSE06's by our DFT code. These values leave out spin–orbit coupling, which narrows the ground state's gap by 0.02 eV.", "As the Fermi level rises through the gap, the defect's charge goes from +1 to −1. (+1/−1) lies 0.98 eV above the valence-band top and 1.01 eV below the conduction-band bottom. It takes more than one electron at once (negative U), and there the charge 0 lies 0.21 eV higher.", "Counting from the valence-band top, the study from r²SCAN+rVV10's energies, in the same gap, has (+1/0) unsettled at 0.62 eV; (0/−1) at 1.01 eV. That study's energy at a charge of 0 isn't plain r²SCAN's, whose self-interaction tends to spread a carrier. The trapped hole's energy is taken from its orbital, as calculated in the same structure without that carrier.", "At a charge of −1, it has 4 S at 2.57 to 2.87 Å, where Sb had 4 S at 2.48 to 2.79 Å. At a charge of +1, it has 4 S at 2.39 to 2.46 Å, where Sb had 4 S at 2.48 to 2.79 Å, and lies 0.5 Å off the site.", "With self-interaction taken out, the study in r²SCAN traps a hole 1.01 eV from the valence-band top, at a charge of 0. Methods can differ by half an eV or more on such a carrier, even on one structure.", "Much of the conduction-band bottom lies on La, whose 4f levels r²SCAN+rVV10 misplaces, so the defect's levels are less sure than usual."]}, "run_times": {"this_property": ["Our DFT code, r²SCAN single point (20 atoms, 16 k-points): 22 s on 4 vCPUs (AMD EPYC).", "Our DFT code, r²SCAN single point (20 atoms, 90 k-points): 33 s on 16 vCPUs (Intel Xeon).", "Our DFT code, r²SCAN single point with band energies, 2 runs (20 atoms, 16 k-points): 20 s (bands at 40 k-points) and 33 s (bands at 48 k-points) on 16 vCPUs (AMD EPYC).", "Our DFT code, HSE06 single point with band energies (20 atoms, 16 k-points, bands at 4 k-points): 3.6 min on 16 vCPUs (AMD EPYC).", "Our DFT code, r²SCAN single point with band energies (20 atoms, 36 k-points, bands at 4 k-points): 49 s on 4 vCPUs (Intel Xeon).", "Our DFT code, r²SCAN DFPT Γ-point phonons, permittivity and Born charges with their ground state (20 atoms, 32 k-points, further k-points of its own for the field's response): 68 s on 16 vCPUs (AMD EPYC).", "pydefect, finite-size charge corrections, 17 runs: 2 to 3 s each on 4 vCPUs (AMD EPYC), summing to 37 s.", "Its runs, timed or not, include those on the perfect crystal, and the semilocal search for the defect's structures."]}}